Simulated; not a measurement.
{"formula": "Cs3Cu3Ta2S8", "space_group": "C2", "property": "orbital make-up of the electronic states", "method": {"name": "r²SCAN+rVV10, with Löwdin's projections of the states", "program": "our DFT code", "known_error": "In our tests on 61 crystals, our DFT code and VASP agreed within 0.05 eV on a centre and 1 point on a share nine times in ten, but another choice of orbitals often changes a share by 10 to 60% of itself, and typically moves a centre by 0.1 eV, or by 0.3 for an early metal's d and 0.7 for a metal's p."}, "notes": ["Our DFT code projects the states on free atoms' orbitals, made orthogonal by Löwdin's method, and our own script averages over energy, so counts and shares are approximate.", "A shell's centre is the mean energy of the middle 80% of its filled states, over all its element's atoms, and its marks are the means around their 10% and 90% points. Its count includes its share of the bonds, so a formally empty shell has one too.", "Energies are from the valence-band top, and states are counted down to −12 eV, or −17 for Cs 5p, Ta 5d and S 3p. A shell may have gaps between its marks, so its centre is a mean and needn't be a level. Weight in a distant band can pull a mark far out, and the centre too.", "The shares of the highest filled and the lowest empty state are means over any states that are degenerate with them. Those within 0.3 eV can differ, since a flatter band nearby can outweigh that state.", "The rest of the states lies in shells that aren't named, such as most elements' outer s, or in no orbital, as between the atoms. Most metals' empty p shells aren't projected on, so their neighbours' counts and shares take in part of that weight.", "The empty d shell of Cs isn't projected on, so the other atoms' shares take in part of that weight.", "These states are calculated without spin–orbit coupling, which would split Cs 5p and Ta 5d.", "The remaining notes are on the crystal's structure and ground state.", "r²SCAN+rVV10 puts Cu's and Ag's filled d levels too high, so such a compound's gap is typically 0.6 to 1.1 eV too narrow, and can close."], "values": {"filled_shells": {"Cs 5p": {"electrons_per_atom": 6.0, "centre_eV": -8.11, "lower_mark_eV": -8.4, "upper_mark_eV": -7.8}, "Cu 3d": {"electrons_per_atom": 9.7, "centre_eV": -1.88, "lower_mark_eV": -3.6, "upper_mark_eV": -0.5}, "Ta 5d": {"electrons_per_atom": 3.8, "centre_eV": null, "lower_mark_eV": null, "upper_mark_eV": -1.2}, "S 3p": {"electrons_per_atom": 4.8, "centre_eV": -2.78, "lower_mark_eV": -4.5, "upper_mark_eV": -0.6}}, "shares_within_0.3_eV_of_the_valence_band_top_percent": {"S 3p": 56, "Cu 3d": 40, "Ta 5d": 1, "the rest": 3}, "shares_within_0.3_eV_of_the_conduction_band_bottom_percent": {"Ta 5d": 51, "S 3p": 26, "Cu 3d": 4, "the rest": 19}, "shares_of_the_highest_filled_state_percent": {"S 3p": 59, "Cu 3d": 39, "the rest": 2}, "shares_of_the_lowest_empty_state_percent": {"Ta 5d": 45, "S 3p": 20, "Cu 3d": 1, "the rest": 33}}, "structure": {"cell": {"a": 20.218, "b": 5.557, "c": 7.769, "beta": 98.82}, "sites": [["Cs", "2a", 0, 0, 0], ["Cs", "4c", 0.1721, 0.526, 0.1985], ["Cu", "2b", 0, 0.2665, 0.5], ["Cu", "4c", 0.125, 0.7732, 0.6786], ["Ta", "4c", 0.1292, 0.2735, 0.685], ["S", "4c", 0.0405, 0.5091, 0.7396], ["S", "4c", 0.0914, 0.037, 0.4456], ["S", "4c", 0.163, 0.0221, 0.913], ["S", "4c", 0.2134, 0.5235, 0.6417]], "relaxed_in": "r²SCAN+rVV10", "starting_structure": "a calculated one from the Open Quantum Materials Database"}, "ground_state": {"method": "r²SCAN+rVV10", "program": "our DFT code", "energy_above_hull_meV_per_atom": 6, "magnetic_order": "none"}, "notes_on_the_results": {"notes": ["Part of Ta 5d lies far down, among the s bands, which pull its lower mark down to −9.4 eV, and can pull its centre too, which comes out at −3.39 eV, so neither is given as a value.", "The highest energy at which Cs 5p holds most of the states is −7.91 eV, and the next band begins 2.45 eV above that."]}, "run_times": {"this_property": ["Our DFT code, r²SCAN+rVV10 single point with density of states (16 atoms, 100 k-points, 968-point k-mesh for the density of states): 5.9 min on 16 vCPUs (Intel Xeon)."]}}